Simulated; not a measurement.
{"formula": "AgTeF5", "space_group": "C2/c", "property": "band gap", "method": {"name": "HSE06, without phonons or spin–orbit coupling, but for the values that name the coupling", "program": "dft", "known_error": "In our tests on 80 compounds of Cu or Ag, HSE06 missed the measured gap by 0.35 eV on average, and was usually too narrow."}, "notes": ["The change that spin–orbit coupling makes to the gap is from HSE06 made self-consistent with it.", "Coordinates of k are in the reciprocal axes of the conventional cell."], "caution": "The crystal's structure or ground state is in some doubt; see the notes after the results.", "values": {"band_gap_eV": 2.41, "gap_type": "direct", "valence_top_at": "zone-boundary point k = (0.5, 0.5, 0)", "conduction_bottom_at": "zone-boundary point k = (0.5, 0.5, 0)", "least_direct_gap_eV": 2.41, "band_gap_with_spin_orbit_eV": 2.31, "least_direct_gap_with_spin_orbit_eV": 2.31}, "structure": {"cell": {"a": 9.435, "b": 6.763, "c": 8.629, "beta": 114.83}, "sites": [["Ag", "4e", 0, 0.4801, 0.25], ["Te", "4a", 0, 0, 0], ["F", "4e", 0, 0.0446, 0.25], ["F", "8f", 0.0453, 0.2949, 0.9967], ["F", "8f", 0.2316, 0.0624, 0.6171]], "relaxed_in": "r²SCAN", "starting_structure": "a calculated one from the Alexandria database"}, "ground_state": {"method": "r²SCAN", "program": "dft", "energy_above_hull_meV_per_atom": 174, "band_gap_eV": 1.56, "band_gap_with_spin_orbit_eV": 1.46, "magnetic_order": "none"}, "notes_on_the_results": {"notes": ["The remaining notes are on the crystal's structure and ground state.", "The crystal's relaxation moved far from the starting structure.", "The crystal lies 174 meV per atom above another structure of this formula, one built by analogy with a form of TlTeF₅, in space group Pnma."]}, "run_times": {"this_property": ["HSE06 single point with band energies (14 atoms, 45 k-points, bands at 6 k-points): 23 s on 16 vCPUs (AMD EPYC).", "HSE06 single point (14 atoms, 16 k-points): 9 s on 16 vCPUs (AMD EPYC).", "HSE06+SOC single point (14 atoms, 16 k-points): 47 s on 16 vCPUs (AMD EPYC).", "Together these used 21 vCPU-minutes."]}}